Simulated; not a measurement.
{"formula": "Cs2PSe5", "space_group": "P-1", "property": "large polarons", "method": {"name": "r²SCAN+rVV10, by Fröhlich's model and Feynman's solution of it, from the band masses, the Born charges and the vibrations at Γ, with the response to a field in r²SCAN", "program": "dft", "known_error": "In our tests on six simple semiconductors and halides, the electrons' coupling lay within 20% of the value that follows from measurements in five (listed by Devreese, arXiv:cond-mat/0004497) and was half of it in CuCl (whose measured phonon we took from memory), and holes, edges of d or f bands and compounds of Pb, Bi or Po weren't tested."}, "notes": ["Spin–orbit coupling is left out. Where an edge is made of the levels of Se, other than s levels, it can change that carrier's mass severalfold, and the other values change with the mass.", "Masses are in electron masses, at the polar phonons' energy from each band edge, and α is the Fröhlich coupling. The model leaves out short-range forces, which can trap a carrier whatever its α.", "Here k is in the reciprocal vectors of the cell that is given.", "The remaining notes are on the crystal's structure and ground state.", "The gap in r²SCAN+rVV10 is typically 20 to 30% too narrow, by our tests."], "caution": "Some of these results are doubtful; see the notes after them.", "values": {"electron_frohlich_coupling": null, "electron_polaron_binding_meV": null, "electron_polaron_mass_m_e": null, "hole_frohlich_coupling": null, "hole_polaron_binding_meV": null, "hole_polaron_mass_m_e": null, "mean_longitudinal_polar_phonon_meV": null}, "structure": {"cell": {"a": 7.371, "b": 7.434, "c": 10.161, "alpha": 85.92, "beta": 88.45, "gamma": 86.04}, "sites": [["Cs", "2i", 0.1954, 0.3562, 0.361], ["Cs", "2i", 0.2176, 0.7789, 0.9676], ["P", "2i", 0.2514, 0.2886, 0.7799], ["Se", "2i", 0.0198, 0.1648, 0.7061], ["Se", "2i", 0.2708, 0.276, 0.9956], ["Se", "2i", 0.3069, 0.5421, 0.6732], ["Se", "2i", 0.4006, 0.8936, 0.4586], ["Se", "2i", 0.4897, 0.908, 0.2383]], "relaxed_in": "r²SCAN+rVV10", "starting_structure": "a calculated one from the Materials Project"}, "ground_state": {"method": "r²SCAN+rVV10", "program": "dft", "energy_above_hull_meV_per_atom": 1, "magnetic_order": "none"}, "notes_on_the_results": {"notes": ["A polar vibration is so soft that the coupling depends on small errors in the forces. The lowest polar one lies at 22 cm⁻¹, and its kinetic energy is 61% Cs and 39% Se. Adding (2.5 meV)² to the square of each vibration's energy changes the coupling by more than our limit of 8%.", "ε∞ is 4.60 and ε₀ is 7.20, and 1/ε∞ − 1/ε₀, as a mean over directions, is 0.0787. The longitudinal polar modes that screen most lie between 5 and 58 meV. One mean stands for them only roughly. Of all this, only ε∞ counts as a value.", "Electrons, at the zone-boundary point k = (0, 0.5, 0.5): the conductivity mass is 0.99, and α uses ⟨√m⟩² = 1.2. Summed over the polar modes, α is 3.24, and with a mean phonon of 12 meV the length √(ħ/2mω) is 16.3 Å. The polaron is bound by 39.1 meV, and its mass is 2.6. With the band's anisotropy, the coupling is taken to add to the polaron's mass as α = 4.07 would in a round band. By direction and band, the masses run from about 0.48 to 5.1 or more, so one mass stands for them only roughly. None of these numbers for the electrons counts as a value, since they rest on that soft vibration.", "Holes, at a point near k = (0.26, −0.03, 0.47): the conductivity mass is 1.5, and α uses ⟨√m⟩² = 1.9. Summed over the polar modes, α is 3.89, and with a mean phonon of 12 meV the length √(ħ/2mω) is 13.2 Å. The polaron is bound by 48.2 meV, and its mass is 6.3. With the band's anisotropy, the coupling is taken to add to the polaron's mass as α = 5.17 would in a round band. By direction and band, the masses run from about 0.73 to 9.1 or more, so one mass stands for them only roughly. Another valley at the zone-boundary point k = (0.5, 0.5, 0.5), 0.10 eV further from the gap, is left out. None of these numbers for the holes counts as a value, since they rest on that soft vibration."]}, "run_times": {"this_property": ["r²SCAN+rVV10 finite-difference Γ-point phonons with their ground state (16 atoms, 32 k-points): 12 min on 16 vCPUs (Intel Xeon).", "r²SCAN DFPT permittivity and Born charges with their ground state (16 atoms, 32 k-points, further k-points of its own for the field's response): 3.5 min on 16 vCPUs (Intel Xeon).", "r²SCAN+rVV10 single point with band energies, 5 runs (16 atoms, 18 k-points): from 5 s (bands at 7 k-points) to 32 s (bands at 393 k-points) on 16 vCPUs, summing to 79 s.", "r²SCAN+rVV10 single point with band energies (16 atoms, 18 k-points, bands at 1 k-point): 24 s on 4 vCPUs (Intel Xeon).", "Together these used 4.4 vCPU-hours."]}}